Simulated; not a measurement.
{"formula": "YMg6Ti", "space_group": "P4/mmm", "property": "magnetic ground state among collinear orders", "method": {"name": "r²SCAN", "program": "dft", "known_error": "On metals with no moment on V to Ni or in an f shell in our tests, it told rightly whether a magnet has a net moment or is an antiferromagnet in 4 of 7, gave moments to 7 of 18 that have no magnetic order, and made weak magnets' moments several times too large. Its competing phases and elements may have used any of our builds. Put on one zero, their energies agreed within 0.13 meV per atom in nine of ten, but about one magnetic run in fifty ended in another state."}, "notes": ["The moments are spins alone, and a site's is that within a sphere whose radius is about 0.4 of its atom's shortest bond.", "A label such as Mg1 counts that element's sites, in the structure's order.", "r²SCAN can give a metal moments that are too large, or that the real one lacks, and can choose the wrong order."], "caution": "Some of these results are doubtful; see the notes after them.", "structure": {"cell": {"a": 6.486, "c": 4.365}, "sites": [["Y", "1a", 0, 0, 0], ["Mg", "2f", 0, 0.5, 0], ["Mg", "4k", 0.2613, 0.2613, 0.5], ["Ti", "1c", 0.5, 0.5, 0]], "relaxed_in": "r²SCAN", "starting_structure": "a calculated one from the Alexandria database"}, "values": {"magnetic_order": "antiferromagnetic", "kind_of_order_is_decided_in_this_method": true, "net_moment_μB_per_formula_unit": 0.0, "site_moments_μB": {"Y": [0.48, -0.48], "Mg1": [0.06, -0.06], "Ti": [1.84, -1.84]}, "list_of_orders": [{"order": "the ground state's order (spins opposed in all of the Ti–Ti pairs at 4.36 Å and none at 6.51 Å)", "energy_meV_per_magnetic_atom": -247}, {"order": "spins opposed in all of the Ti–Ti pairs at 4.36 Å and half at 6.51 Å", "energy_meV_per_magnetic_atom": -73}, {"order": "spins opposed in all of the Ti–Ti pairs at 4.36 Å and all at 6.51 Å", "energy_meV_per_magnetic_atom": -62}, {"order": "spins opposed in none of the Ti–Ti pairs at 4.36 Å and all at 6.51 Å", "energy_meV_per_magnetic_atom": -47}, {"order": "parallel spins", "energy_meV_per_magnetic_atom": 0}]}, "ground_state": {"method": "r²SCAN", "program": "dft", "energy_above_hull_meV_per_atom": 52}, "notes_on_the_results": {"notes": ["By their coarse meshes of k-points, the list's energies can be several meV off.", "Spins are opposed in all of the Ti–Ti pairs at 4.36 Å. The spins form alternating (001) layers, 4.4 Å apart.", "This is the lowest state found from seven collinear starts. The list's distances and energies, per Ti, are from rougher runs with fewer k-points, on the structure relaxed from parallel spins. With the two compared states relaxed and with the full k-points, this state lies 243 meV per Ti below parallel spins. The list leaves out further states, from −33 up."]}}